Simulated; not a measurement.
{"formula": "Zn2Pt3O8", "space_group": "C2/m", "property": "infrared spectrum", "method": {"name": "r²SCAN, from the harmonic vibrations at Γ and the Born charges", "program": "dft", "known_error": "In our tests of r²SCAN on 200 measured infrared and Raman lines of 41 crystals, half of the frequencies were within 1.6% and nine in ten within 7%, soft ones worst, but no intensity was compared with a measurement."}, "notes": ["By symmetry, the optical modes are 10Ag + 8Bg, seen in Raman spectra alone; and 7Au + 11Bu, seen in infrared spectra alone.", "Only a few kinds of bond are examined in naming a mode's motion, so it may also stretch others.", "The lines are at their harmonic, transverse frequencies. Stability away from Γ wasn't calculated. Intensities are areas, averaged over directions and for a mole of the formula as it's written. A relative one has the largest as 100, and is null where symmetry forbids the line. Brackets give the direction of the field that is absorbed. Only the main shares of the kinetic energy are given.", "The values leave out spin–orbit coupling.", "The remaining notes are on the crystal's structure and ground state.", "The gap of an oxide of Zn, Cd, In or tetravalent Sn in r²SCAN is often half the real one."], "structure": {"cell": {"a": 9.559, "b": 6.022, "c": 5.319, "beta": 100.87}, "sites": [["Zn", "4i", 0.3056, 0, 0.9224], ["Pt", "2a", 0, 0, 0], ["Pt", "4h", 0, 0.2509, 0.5], ["O", "4i", 0.1049, 0, 0.3643], ["O", "4i", 0.3935, 0, 0.6225], ["O", "8j", 0.1224, 0.2273, 0.8569]], "relaxed_in": "r²SCAN", "starting_structure": "a calculated one from the Alexandria database"}, "values": {"infrared_active_lines": 18, "strongest_line_cm-1": 509, "its_intensity_km_per_mol": 1304, "total_intensity_km_per_mol": 6333, "highest_polar_longitudinal_frequency_cm-1": 699, "lines": [{"frequency_cm-1": 116, "symmetry": "Ag", "relative_intensity": null, "raman_active": true, "kinetic_energy": "Zn 98%"}, {"frequency_cm-1": 136, "symmetry": "Bu (⊥ b)", "relative_intensity": 16, "raman_active": false, "kinetic_energy": "Zn 50%, Pt 38%"}, {"frequency_cm-1": 139, "symmetry": "Au (∥ b)", "relative_intensity": 6, "raman_active": false, "kinetic_energy": "Zn 74%, Pt 23%"}, {"frequency_cm-1": 145, "symmetry": "Bg", "relative_intensity": null, "raman_active": true, "kinetic_energy": "Pt 74%, Zn 19%"}, {"frequency_cm-1": 149, "symmetry": "Bu (⊥ b)", "relative_intensity": 8, "raman_active": false, "kinetic_energy": "Pt 46%, Zn 43%"}, {"frequency_cm-1": 169, "symmetry": "Bg", "relative_intensity": null, "raman_active": true, "kinetic_energy": "Zn 46%, Pt 36%, O 18%"}, {"frequency_cm-1": 179, "symmetry": "Ag", "relative_intensity": null, "raman_active": true, "kinetic_energy": "Zn 86%"}, {"frequency_cm-1": 190, "symmetry": "Bu (⊥ b)", "relative_intensity": 6, "raman_active": false, "kinetic_energy": "Zn 55%, Pt 38%"}, {"frequency_cm-1": 194, "symmetry": "Au (∥ b)", "relative_intensity": 2, "raman_active": false, "kinetic_energy": "Pt 84%"}, {"frequency_cm-1": 207, "symmetry": "Bg", "relative_intensity": null, "raman_active": true, "kinetic_energy": "Pt 69%, Zn 26%"}, {"frequency_cm-1": 255, "symmetry": "Ag", "relative_intensity": null, "raman_active": true, "kinetic_energy": "O 49%, Pt 47%"}, {"frequency_cm-1": 263, "symmetry": "Bu (⊥ b)", "relative_intensity": 1, "raman_active": false, "kinetic_energy": "Pt 61%, O 23%, Zn 16%"}, {"frequency_cm-1": 294, "symmetry": "Bg", "relative_intensity": null, "raman_active": true, "kinetic_energy": "O 84%", "motion": "stretches Zn–O"}, {"frequency_cm-1": 305, "symmetry": "Ag", "relative_intensity": null, "raman_active": true, "kinetic_energy": "Pt 45%, O 45%"}, {"frequency_cm-1": 312, "symmetry": "Bu (⊥ b)", "relative_intensity": 1, "raman_active": false, "kinetic_energy": "O 62%, Pt 36%"}, {"frequency_cm-1": 351, "symmetry": "Au (∥ b)", "relative_intensity": 0, "raman_active": false, "kinetic_energy": "O 97%", "motion": "stretches Zn–O"}, {"frequency_cm-1": 408, "symmetry": "Ag", "relative_intensity": null, "raman_active": true, "kinetic_energy": "O 98%", "motion": "stretches Zn–O"}, {"frequency_cm-1": 441, "symmetry": "Bu (⊥ b)", "relative_intensity": 14, "raman_active": false, "kinetic_energy": "O 95%", "motion": "stretches Zn–O"}, {"frequency_cm-1": 509, "symmetry": "Bu (⊥ b)", "relative_intensity": 100, "raman_active": false, "kinetic_energy": "O 91%", "motion": "stretches Pt–O"}, {"frequency_cm-1": 511, "symmetry": "Bg", "relative_intensity": null, "raman_active": true, "kinetic_energy": "O 94%", "motion": "stretches Pt–O"}, {"frequency_cm-1": 524, "symmetry": "Au (∥ b)", "relative_intensity": 46, "raman_active": false, "kinetic_energy": "O 90%", "motion": "stretches Pt–O"}, {"frequency_cm-1": 524, "symmetry": "Ag", "relative_intensity": null, "raman_active": true, "kinetic_energy": "O 97%", "motion": "stretches Pt–O"}, {"frequency_cm-1": 535, "symmetry": "Bg", "relative_intensity": null, "raman_active": true, "kinetic_energy": "O 96%", "motion": "stretches Pt–O"}, {"frequency_cm-1": 544, "symmetry": "Bu (⊥ b)", "relative_intensity": 39, "raman_active": false, "kinetic_energy": "O 90%", "motion": "stretches Pt–O"}, {"frequency_cm-1": 545, "symmetry": "Ag", "relative_intensity": null, "raman_active": true, "kinetic_energy": "O 99%", "motion": "stretches Pt–O"}, {"frequency_cm-1": 554, "symmetry": "Bu (⊥ b)", "relative_intensity": 12, "raman_active": false, "kinetic_energy": "O 95%", "motion": "stretches Pt–O"}, {"frequency_cm-1": 565, "symmetry": "Au (∥ b)", "relative_intensity": 45, "raman_active": false, "kinetic_energy": "O 96%", "motion": "stretches Pt–O"}, {"frequency_cm-1": 582, "symmetry": "Bg", "relative_intensity": null, "raman_active": true, "kinetic_energy": "O 98%", "motion": "stretches Pt–O"}, {"frequency_cm-1": 585, "symmetry": "Bu (⊥ b)", "relative_intensity": 64, "raman_active": false, "kinetic_energy": "O 90%", "motion": "stretches Pt–O"}, {"frequency_cm-1": 592, "symmetry": "Au (∥ b)", "relative_intensity": 58, "raman_active": false, "kinetic_energy": "O 94%", "motion": "stretches Pt–O"}, {"frequency_cm-1": 595, "symmetry": "Bg", "relative_intensity": null, "raman_active": true, "kinetic_energy": "O 97%", "motion": "stretches Pt–O"}, {"frequency_cm-1": 606, "symmetry": "Ag", "relative_intensity": null, "raman_active": true, "kinetic_energy": "O 100%", "motion": "stretches Pt–O"}, {"frequency_cm-1": 619, "symmetry": "Au (∥ b)", "relative_intensity": 24, "raman_active": false, "kinetic_energy": "O 97%", "motion": "stretches Pt–O"}, {"frequency_cm-1": 625, "symmetry": "Ag", "relative_intensity": null, "raman_active": true, "kinetic_energy": "O 100%", "motion": "stretches Pt–O and Zn–O"}, {"frequency_cm-1": 663, "symmetry": "Bu (⊥ b)", "relative_intensity": 42, "raman_active": false, "kinetic_energy": "O 93%", "motion": "stretches Pt–O and Zn–O"}, {"frequency_cm-1": 682, "symmetry": "Ag", "relative_intensity": null, "raman_active": true, "kinetic_energy": "O 97%", "motion": "stretches Pt–O and Zn–O"}]}, "ground_state": {"method": "r²SCAN", "program": "dft", "energy_above_hull_meV_per_atom": 40, "magnetic_order": "none"}, "notes_on_the_results": {"notes": ["The Born charges, as means over directions and each element's atoms, are 2.52 for Zn, 3.00 for Pt and −1.76 for O. A line's dipole needn't follow from the mean Born charges, since their principal values run from 1.25 to 4.74 for Pt and from −2.48 to −0.60 for O."]}, "run_times": {"this_property": ["r²SCAN DFPT Γ-point phonons, permittivity and Born charges with their ground state (13 atoms, 5×5×5 k-mesh, further k-points of its own for the field's response): 51 s on 16 vCPUs (Intel Xeon)."]}}